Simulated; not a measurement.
{"formula": "Ba2ScMg2Bi4", "space_group": "C2/m", "property": "relaxed structure and formation energy", "method": {"name": "r²SCAN+rVV10", "program": "our DFT code"}, "notes": ["A learned potential took the relaxation's first steps, and DFT finished it. No distortion of lower symmetry was looked for, except any that an order of spins or orbitals brings, so the crystal may be unstable against one.", "The values with spin–orbit coupling rest on a further run, with no atom moved. All the others leave it out. In our tests on six compounds, our DFT code and VASP differed by 0.01 eV per atom on average in the coupling's effect on the formation energy.", "The hull is built from a list of measured and predicted phases of these elements, in the same method. Most of those were relaxed by a learned potential and then loosely by DFT, which in a few left the potential's cell as it was.", "In our tests the cohesive energies of 22 transition metals missed by 0.4 eV per atom on average, and a compound carries its elements' errors in proportion.", "Without spin–orbit coupling, which lowers free atoms of Tl, Pb, Bi and Po, the cohesive energy is too high.", "The states at the Fermi level are averaged over about 0.1 eV.", "A label such as Bi1 counts that element's sites, in the structure's order.", "Our list of phases has no other structure of this formula, so none was compared."], "structure": {"cell": {"a": 16.731, "b": 4.802, "c": 7.675, "beta": 108.99}, "sites": [["Ba", "4i", 0.1344, 0, 0.5893], ["Sc", "2a", 0, 0, 0], ["Mg", "4i", 0.33, 0, 0.0093], ["Bi", "4i", 0.2002, 0, 0.2034], ["Bi", "4i", 0.4986, 0, 0.7427]], "relaxed_in": "r²SCAN+rVV10", "before_relaxation": {"source": "a calculated one from the Alexandria database", "space_group": "C2/m", "cell": {"a": 16.823, "b": 4.822, "c": 7.861, "beta": 108.69}, "sites": [["Ba", "4i", 0.1342, 0, 0.5936], ["Sc", "2a", 0, 0, 0], ["Mg", "4i", 0.331, 0, 0.0114], ["Bi", "4i", 0.199, 0, 0.2056], ["Bi", "4i", 0.4967, 0, 0.7436]]}}, "values": {"formation_energy_eV_per_atom": -0.851, "energy_above_hull_meV_per_atom": 27, "cohesive_energy_eV_per_atom": 3.35, "band_gap_eV": 0.0, "states_at_fermi_level_per_eV_per_atom": 0.16, "unenhanced_sommerfeld_coefficient_mJ_per_K2_per_mol_of_atoms": 0.37, "density_g_per_cm3": 6.86, "volume_Å3_per_atom": 32.39, "magnetic_order": "none", "formation_energy_with_spin_orbit_eV_per_atom": -0.839, "band_gap_with_spin_orbit_eV": 0.0, "states_at_fermi_level_with_spin_orbit_per_eV_per_atom": 0.21, "dimensions_of_bonding": 3, "is_polar": false, "nearest_neighbours_Å": {"Mg–Bi": 2.85, "Sc–Bi": 3.1, "Ba–Bi": 3.48}, "neighbours": {"Ba": "7 Bi at 3.48 to 3.75 Å and 3 Mg (1 at 3.77 and 2 at 3.80 Å) [1 more Bi at 4.48 Å]", "Sc": "6 Bi (4 at 3.10 and 2 at 3.20 Å) [octahedron, angles 79 to 101°]", "Mg": "4 Bi (2 at 2.85, 1 at 2.88 and 1 at 3.01 Å), 2 Mg at 3.56 Å, 2 Sc at 3.74 Å and 3 Ba (1 at 3.77 and 2 at 3.80 Å)", "Bi1": "3 Mg (2 at 2.85 and 1 at 3.01 Å), 1 Sc at 3.20 Å and 3 Ba (1 at 3.48 and 2 at 3.62 Å)", "Bi2": "1 Mg at 2.88 Å, 2 Sc at 3.10 Å, 4 Ba (2 at 3.68 and 2 at 3.75 Å) and 1 Bi at 3.74 Å"}, "lowest_mixture_of_other_formulas": [{"formula": "Ba2MgBi2", "space_group": "Ibam", "share_of_atoms": 0.278, "formation_energy_eV_per_atom": -1.025, "structure_is_by_analogy": true}, {"formula": "BaMg2Bi2", "space_group": "P-3m1", "share_of_atoms": 0.278, "formation_energy_eV_per_atom": -0.792, "structure_is_from": "the Materials Project"}, {"formula": "BaMgBi2", "space_group": "Imm2", "share_of_atoms": 0.222, "formation_energy_eV_per_atom": -0.819, "structure_is_from": "our own calculations"}, {"formula": "ScBi", "space_group": "P6_3/mmc", "share_of_atoms": 0.222, "formation_energy_eV_per_atom": -0.864, "structure_is_from": "our own calculations"}], "energy_above_that_mixture_meV_per_atom": 27}, "notes_on_the_results": {"notes": ["The formation energy is relative to bcc Ba, hcp Sc (ferromagnetic in r²SCAN+rVV10, unlike the real metal; the moments lower that metal by about 40 meV per Sc atom), hcp Mg and rhombohedral Bi.", "No lower state came from starting with parallel or opposed spins."], "on_the_method": {"known_error": "On compounds with a large volume per atom in our tests, it missed measured formation enthalpies by 0.06 eV per atom and volumes by 1.7% on average. Its competing phases and elements may have used any of our builds. Put on one zero, their energies agreed within 0.13 meV per atom in nine of ten, but about one magnetic run in fifty ended in another state."}}, "run_times": {"relaxation_and_ground_state": ["The learned potential PET-MAD, first guess at the structure, which DFT may not use (9 atoms): 13 s on 4 vCPUs (AMD EPYC).", "Our DFT code, r²SCAN+rVV10 single point, 3 runs (9 atoms): from 14 s (135 k-points, light settings) to 16 s (36 k-points, spin-polarised) on 4 vCPUs (AMD EPYC), summing to 44 s.", "Our DFT code, r²SCAN+rVV10 single point, 7 runs: from 8 s (9 atoms, 135 k-points, spin-polarised, light settings) to 18 s (18 atoms, 64 k-points, spin-polarised, light settings) on 16 vCPUs (AMD EPYC), summing to 91 s.", "Our DFT code, r²SCAN+rVV10 relaxation (9 atoms, 128 k-points, 5 steps): 12 s on 16 vCPUs (AMD EPYC).", "Our DFT code, r²SCAN+rVV10 single point with band energies (9 atoms, 160 k-points, bands at 254 k-points): 13 s on 16 vCPUs (AMD EPYC).", "Our DFT code, r²SCAN+rVV10 single point with density of states (9 atoms, 72 k-points, 576-point k-mesh for the density of states): 16 s on 16 vCPUs (AMD EPYC).", "Our DFT code, r²SCAN+rVV10+SOC single point with density of states (9 atoms, 72 k-points, 576-point k-mesh for the density of states): 37 s on 16 vCPUs (AMD EPYC).", "Together these used 49 vCPU-minutes."]}}